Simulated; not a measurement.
{"step": "Si–Si + a free H atom → Si• + H–Si, or a bridge of H", "site": "a vacancy of O", "place": "5.3 Å into the amorphous SiO₂ from interface 1, amorphous HfO₂ under amorphous SiO₂", "stack": "amorphous HfO₂ on amorphous SiO₂ (model 2)", "series": ["the reactions of one O vacancy (at O97, a vacancy of O) in a stack of amorphous HfO₂ on amorphous SiO₂ (model 2), by the reagent", "the step Si–Si + a free H atom → Si• + H–Si, or a bridge of H, at the O vacancy of amorphous SiO₂ in a stack of amorphous HfO₂ on amorphous SiO₂ (model 2), by its depth at interface 1, amorphous HfO₂ under amorphous SiO₂"], "model": "The clean cell has 225 atoms and is 11.0 × 11.0 Å in the plane. It repeats 12 Å of amorphous HfO₂ and 13 Å of amorphous SiO₂, with no vacuum. The periodic stack has 12 Å of amorphous HfO₂ and 13 Å of amorphous SiO₂, with two abrupt interfaces and no hydrogen. Both glasses were melted and quenched together, with walls to keep their cations from mixing, on the learned potential NEP89, and then annealed on the learned potential PET-MAD, while a restraint kept the layers from polarising along the normal. This one was chosen from 12 that r²SCAN relaxed, by their energies, gaps, built-in fields and odd coordinations. r²SCAN aged it by keeping whichever of 630 local disturbances lowered it, and relaxed its atoms and its period at a fixed area. It is one model of many possible local structures.", "method": "Plane-wave PAW DFT in our DFT code, with waves that fade out about a cutoff of 510 eV and end at 561, the one k-point (¼, ¼, ¼) and 0.01 eV of Gaussian smearing. A model of springs sketched routes for this step, with its possible partners and the sides from which they meet. A learned potential followed those, and proposed 4 routes. The meta-GGA r²SCAN took a single point at each one's top, and relaxed the ends of each, with all atoms free in a fixed lattice. It ran a climbing-image nudged elastic band of five inner images on 2 of them, and the one with about the lowest top is given, with a preference for the named bonds and for low ends. The screened hybrid HSE06 then relaxed that route's ends and band again. The values in the double range-separated hybrid HISS and the long-range corrected hybrid LC-ωPBE are single points on HSE06's structures. The values in r²SCAN+rVV10 and the GGA RPBE are single points on r²SCAN's structures. The periodic images of each stage's fitted dipole are removed by this study's own model of layered dielectrics. Every functional's start, top and end were solved with a search for lower electronic states. This is one step at one site of one model, and another mechanism can be lower. The energies have no vibrations, tunnelling or temperature.", "known_errors": "Against 10 measured activation energies of H₂'s reaction with dangling bonds and of the H's loss, with zero-point terms, HSE06 was 0.35 eV off on average (16% of their size). That missed our marks, but beat predicting no change between like cases. The others' mean misses were: HISS 0.36 eV (17%), r²SCAN 0.39 eV (18%). At the Si and Ge of a channel, its barriers counted from H₂ in the gas were on average 0.33 eV too low (21%), and its energies to free an H atom 0.48 eV too high (18%). Some of the measured barriers count from H₂ dissolved in the oxide, which could move that first error by 0.1 eV (6%) either way. Those are all in Si, SiGe, SiC or SiO₂, and no other material's, passivant's or step's energy was checked. In 162 cases drawn at random, a wider search from another seed found a top over 0.1 eV lower in r²SCAN for 11, by up to 1.05 eV (65% of its barrier). In 124 cases, VASP's r²SCAN barrier on the same structures differed by 0.01 eV on average (0.9%). A site alone was relaxed once from the clean stack's structure, with no search for lower forms. ", "conventions": "The reaction energy is the end's less the start's. Each is this route's own local minimum, with the reactants or the products side by side, and their lowest form can lie well under it. Atoms keep their numbers in the clean stack, but for added ones and the site's own H, which follow those, and z runs across the layers. Each near atom is given in one periodic image, so a bond may cross the cell's edge. An IAO charge is an atom's charge in our DFT code's intrinsic atomic orbitals.", "bonds_in_HSE06": {"broken": ["Si123–Si147"], "formed": ["Si123–H226"]}, "barrier_eV": {"HSE06": 0.11, "HISS": 0.13, "LC-ωPBE": 0.14, "r²SCAN": 0.08, "r²SCAN+rVV10": 0.08, "RPBE": 0.11}, "reverse_barrier_eV": {"HSE06": 1.79, "HISS": 1.88, "LC-ωPBE": 1.84, "r²SCAN": 1.84, "r²SCAN+rVV10": 1.83, "RPBE": 1.72}, "reaction_energy_eV": {"HSE06": -1.68, "HISS": -1.75, "LC-ωPBE": -1.71, "r²SCAN": -1.76, "r²SCAN+rVV10": -1.74, "RPBE": -1.6}, "eV over the neutral site alone and a free H atom": {"start": {"HSE06": 0.08, "HISS": 0.06, "LC-ωPBE": 0.08, "r²SCAN": -0.06, "r²SCAN+rVV10": -0.14, "RPBE": 0.19}, "top": {"HSE06": 0.19, "HISS": 0.19, "LC-ωPBE": 0.22, "r²SCAN": 0.02, "r²SCAN+rVV10": -0.05, "RPBE": 0.3}, "end": {"HSE06": -1.6, "HISS": -1.68, "LC-ωPBE": -1.62, "r²SCAN": -1.82, "r²SCAN+rVV10": -1.88, "RPBE": -1.41}}, "agreement_of_the_functionals": {"spread_of_the_barrier": "0.06 eV, or 55% of HSE06's barrier", "all_give_the_reaction_energy_one_sign": true}, "paths": {"HSE06": {"distance_along_it_angstrom": [0.0, 0.6, 1.5, 2.25, 2.99, 3.61, 4.36], "uncorrected_energy_eV": [0.0, 0.03, 0.11, -0.46, -1.35, -1.6, -1.68], "lengths_angstrom": {"Si123–Si147": [2.39, 2.39, 2.4, 2.53, 2.87, 3.1, 3.26], "Si123–H226": [3.65, 3.26, 2.49, 1.73, 1.48, 1.46, 1.46]}}, "r²SCAN": {"distance_along_it_angstrom": [0.0, 0.64, 1.36, 2.13, 2.92, 3.63, 4.38], "uncorrected_energy_eV": [0.0, 0.03, 0.08, -0.36, -1.4, -1.69, -1.76], "lengths_angstrom": {"Si123–Si147": [2.39, 2.4, 2.41, 2.5, 2.87, 3.12, 3.28], "Si123–H226": [3.63, 3.21, 2.61, 1.82, 1.48, 1.46, 1.46]}}}, "hydrogen's_vibrations_in_r²SCAN": {"moving_atoms_with_all_others_held": ["H226"], "harmonic_modes_per_cm": {"start": [141, 285, 332], "top": ["305i", 160, 566], "end": [786, 856, 2310]}, "zero_point_energy_to_add_eV": {"barrier": {"H": -0.002, "D": -0.001}, "reverse_barrier": {"H": -0.2, "D": -0.141}, "reaction_energy": {"H": 0.198, "D": 0.14}}}, "rates": {"about": "Estimates as (kT/h) exp(−barrier/kT), with any zero-point term above, and with no entropy or tunnelling. They are for atoms that already lie as at that end, so the supply of a reactant isn't in them. A barrier under 0.15 eV has none, nor has a path with no top between its ends, or an end that is held or that lies over a dip. The isotope ratio is from the harmonic partition functions of the modes above. An error of 0.1 eV is a factor of 18 at 125 °C, and of 6 at 400 °C.", "reverse at 125 °C": {"log10_per_second": {"HSE06": -7.2, "HISS": -8.3, "LC-ωPBE": -7.8, "r²SCAN": -7.8, "r²SCAN+rVV10": -7.7, "RPBE": -6.3}, "spread_in_decades": 2.0, "rate_over_that_with_D_for_every_moving_H": 4.3}, "reverse at 400 °C": {"log10_per_second": {"HSE06": 1.2, "HISS": 0.6, "LC-ωPBE": 0.9, "r²SCAN": 0.9, "r²SCAN+rVV10": 0.9, "RPBE": 1.8}, "spread_in_decades": 1.2, "rate_over_that_with_D_for_every_moving_H": 2.3}}, "electrons_in_HSE06": {"gap of amorphous HfO₂, eV": 5.55, "start": {"iao_charges": {"H226": 0.01, "Si123": 1.38, "Si147": 1.4}, "hirshfeld_spins": {"H226": 0.82}, "localised orbitals over the valence edge of amorphous HfO₂": [{"eV": 0.32, "spin": "down", "filling": 1.0, "largest_shares": {"Si123": 0.26, "Si147": 0.24, "O108": 0.12, "O45": 0.08}}, {"eV": 0.41, "spin": "up", "filling": 1.0, "largest_shares": {"H226": 0.72}}]}, "top": {"iao_charges": {"H226": 0.02, "Si123": 1.34, "Si147": 1.41}, "hirshfeld_spins": {"H226": 0.72}, "localised orbitals over the valence edge of amorphous HfO₂": [{"eV": 0.32, "spin": "down", "filling": 1.0, "largest_shares": {"Si123": 0.25, "Si147": 0.23, "O108": 0.12, "O45": 0.07}}, {"eV": 0.9, "spin": "up", "filling": 1.0, "largest_shares": {"H226": 0.38, "Si147": 0.17, "Si123": 0.14}}, {"eV": 5.67, "spin": "down", "filling": 0.0, "largest_shares": {"H226": 0.59}}]}, "end": {"iao_charges": {"H226": -0.14, "Si123": 1.52, "Si147": 1.39}, "hirshfeld_spins": {"Si147": 0.57}, "localised orbitals over the valence edge of amorphous HfO₂": [{"eV": 2.51, "spin": "up", "filling": 1.0, "largest_shares": {"Si147": 0.5, "H226": 0.12, "O73": 0.1, "O45": 0.09}}, {"eV": 5.72, "spin": "down", "filling": 0.0, "largest_shares": {"Si147": 0.47, "H226": 0.12, "O45": 0.08, "O73": 0.08}}]}}, "ends_in_HSE06": {"start": [{"atom": "H226", "bonds_angstrom": {}}, {"atom": "Si123", "bonds_angstrom": {"O217": 1.613, "O88": 1.63, "O108": 1.649, "Si147": 2.386}, "bond_angles_degrees": [90.1, 100.7, 104.5, 105.0, 111.5, 143.0]}, {"atom": "Si147", "bonds_angstrom": {"O204": 1.6, "O73": 1.627, "O45": 1.645, "Si123": 2.386}, "bond_angles_degrees": [88.3, 105.9, 105.9, 108.6, 121.1, 122.0]}], "end": [{"atom": "H226", "bonds_angstrom": {"Si123": 1.459}}, {"atom": "Si123", "bonds_angstrom": {"H226": 1.459, "O217": 1.626, "O108": 1.628, "O88": 1.63}, "bond_angles_degrees": [106.8, 108.9, 109.2, 109.2, 110.9, 111.7]}, {"atom": "Si147", "bonds_angstrom": {"O204": 1.593, "O73": 1.63, "O45": 1.632}, "bond_angles_degrees": [106.9, 110.7, 111.0]}]}, "near_atoms_in_HSE06_angstrom": {"start": {"H226": [-0.73, 0.85, -0.8], "O217": [-1.36, -1.66, 0.39], "O171": [2.02, 1.15, 0.63], "Si123": [0.05, -2.41, 0.63], "O109": [1.73, 0.17, -1.79], "Si141": [2.78, 0.42, -0.6], "O47": [-2.38, 0.29, 1.7], "Si127": [-2.76, -0.92, 0.67], "Si147": [2.38, -2.01, 0.97], "O108": [0.38, -3.16, -0.8], "O77": [0.82, 3.17, -0.47], "O73": [3.23, -0.99, 0.03], "O214": [-3.39, -0.51, -0.75], "O202": [-0.77, -0.46, 3.74], "O88": [-0.25, -3.48, 1.82], "Si128": [-2.22, 0.11, 3.32], "O189": [-2.95, 2.5, -1.46], "O110": [-1.49, 1.66, -3.57], "O204": [3.01, -1.99, 2.44], "Si148": [1.84, -3.87, -0.96], "O45": [2.67, -3.52, 0.38], "Si150": [-2.95, 1.92, -2.98], "O71": [2.68, -3.27, -2.19], "O89": [-0.42, 5.24, 0.52], "Si133": [-0.64, -5.04, 1.95], "Si153": [3.86, -2.82, 3.53], "O174": [5.35, 0.01, 2.68], "O178": [3.89, -4.41, 3.3]}, "top, those over 0.1 Å from the start": {"H226": [0.0, 0.0, 0.0], "O217": [-1.48, -1.84, 0.41]}, "end, those over 0.1 Å from the start": {"H226": [0.05, -1.06, 0.92], "O217": [-1.99, -2.34, 0.18], "O171": [2.1, 1.18, 0.55], "Si123": [-0.41, -2.39, 0.54], "O109": [1.92, 0.09, -1.79], "Si141": [2.95, 0.46, -0.62], "O47": [-2.34, -0.12, 1.58], "Si127": [-3.07, -1.23, 0.63], "Si147": [2.78, -1.89, 0.98], "O108": [0.41, -2.96, -0.75], "O73": [3.61, -0.86, 0.04], "O214": [-3.67, -0.58, -0.71], "Si128": [-2.19, -0.04, 3.2], "O204": [3.44, -2.0, 2.43], "Si148": [1.84, -3.71, -0.92], "O45": [2.79, -3.39, 0.34], "O71": [2.62, -3.16, -2.21], "Si153": [3.95, -2.86, 3.68], "O174": [5.39, -0.05, 2.84], "O178": [3.95, -4.44, 3.43]}}, "other_routes_in_r²SCAN": ["Its start had the H atom bonded to the stack, and not free.", "Its start had the H atom bonded to the stack, and not free.", "Its top lies 0.01 eV over the given one's."], "run_times": ["r²SCAN relaxation in our DFT code (225 atoms): 92 s on 16 vCPUs (AMD EPYC).", "r²SCAN single point with a search for lower states in our DFT code, 5 runs (224 to 225 atoms): 206 to 583 s each on 16 vCPUs (AMD EPYC, Intel Xeon).", "sketches of the reaction's routes from a model of springs: 5 s on 2 vCPUs (AMD EPYC).", "searches for saddles and their ends with a learned potential, and not DFT (225 atoms): 21 s on one shared H100.", "r²SCAN single point in our DFT code, 4 runs (225 atoms): 123 to 218 s each on 16 vCPUs (AMD EPYC, Intel Xeon).", "r²SCAN relaxation of a reaction's end in our DFT code, 9 runs (224 to 225 atoms): 164 to 785 s each on 16 vCPUs (AMD EPYC, Intel Xeon, Intel Xeon 6975P-C).", "r²SCAN elastic band in our DFT code, 2 runs (225 atoms): 1,245 to 1,536 s each on 32 vCPUs (AMD EPYC).", "HSE06 relaxation in our DFT code (225 atoms): 489 s on 16 vCPUs (AMD EPYC).", "HSE06 single point with a search for lower states in our DFT code (225 atoms): 54 s on one H200.", "HSE06 relaxation of a reaction's end in our DFT code, 2 runs (225 atoms): 533 to 716 s each on 32 vCPUs (AMD EPYC).", "HSE06 elastic band in our DFT code (225 atoms): 7,400 s on 32 vCPUs (AMD EPYC).", "HSE06 single point with a search for lower states in our DFT code, 3 runs (225 atoms): 45 to 85 s each on one H100.", "HSE06 relaxation of a reaction's end in our DFT code (224 atoms): 495 s on 16 vCPUs (AMD EPYC).", "HSE06 single point with a search for lower states in our DFT code (224 atoms): 3,456 s on 32 vCPUs (Intel Xeon).", "HISS single point with a search for lower states in our DFT code, 3 runs (225 atoms): 57 to 60 s each on one H100.", "HISS single point with a search for lower states in our DFT code (225 atoms): 68 s on one H200.", "HISS single point with a search for lower states in our DFT code (224 atoms): 1,145 s on 32 vCPUs (AMD EPYC).", "RPBE single point with a search for lower states in our DFT code, 5 runs (224 to 225 atoms): 130 to 519 s each on 16 vCPUs (AMD EPYC, AMD EPYC 9755).", "r²SCAN+rVV10 single point with a search for lower states in our DFT code, 5 runs (224 to 225 atoms): 145 to 885 s each on 16 vCPUs (AMD EPYC, Intel Xeon, Intel Xeon Platinum 8488C).", "LC-ωPBE single point with a search for lower states in our DFT code, 4 runs (224 to 225 atoms): 97 to 120 s each on one H100.", "LC-ωPBE single point with a search for lower states in our DFT code (225 atoms): 121 s on one H200.", "r²SCAN displacements of hydrogen in our DFT code, 3 runs (225 atoms): 466 to 1,656 s each on 16 vCPUs (AMD EPYC, Intel Xeon)."]}